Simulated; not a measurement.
{"formula": "TlCaPS4", "space_group": "P2_1/m", "property": "orbital make-up of the electronic states", "method": {"name": "r²SCAN+rVV10, with Löwdin's projections of the states", "program": "our DFT code", "known_error": "In our tests on 61 crystals, our DFT code and VASP agreed within 0.05 eV on a centre and 1 point on a share nine times in ten, but another choice of orbitals often changes a share by 10 to 60% of itself, and typically moves a centre by 0.1 eV, or by 0.3 for an early metal's d and 0.7 for a metal's p."}, "notes": ["Our DFT code projects the states on free atoms' orbitals, made orthogonal by Löwdin's method, and our own script averages over energy, so counts and shares are approximate.", "A shell's centre is the mean energy of the middle 80% of its filled states, over all its element's atoms, and its marks are the means around their 10% and 90% points. Its count includes its share of the bonds, so a formally empty shell has one too.", "Energies are from the valence-band top, and states are counted down to −17 eV. A shell may have gaps between its marks, so its centre is a mean and needn't be a level. Weight in a distant band can pull a mark far out, and the centre too.", "The shares of the highest filled and the lowest empty state are means over any states that are degenerate with them. Those within 0.3 eV can differ, since a flatter band nearby can outweigh that state.", "The rest of the states lies in shells that aren't named, such as most elements' outer s, or in no orbital, as between the atoms. Most metals' empty p shells aren't projected on, so their neighbours' counts and shares take in part of that weight.", "The empty d shell of Ca is projected on for the shares, and not for the counts.", "The d shell of Ca is wide enough to take in part of the neighbours' states, so its weight in the filled states can be too high.", "These states are calculated without spin–orbit coupling, which would split Tl 6p.", "The remaining notes are on the crystal's structure and ground state.", "The gap in r²SCAN+rVV10 is typically 20 to 30% too narrow, by our tests."], "structure": {"cell": {"a": 6.442, "b": 6.535, "c": 8.452, "beta": 107.7}, "sites": [["Tl", "2e", 0.2328, 0.25, 0.4302], ["Ca", "2e", 0.2625, 0.25, 0.9482], ["P", "2e", 0.7072, 0.25, 0.8136], ["S", "2e", 0.8875, 0.25, 0.0588], ["S", "2e", 0.8961, 0.25, 0.66], ["S", "4f", 0.4976, 0.5019, 0.2296]], "relaxed_in": "r²SCAN+rVV10", "starting_structure": "a calculated one from the Alexandria database"}, "values": {"filled_shells": {"Tl 6s": {"electrons_per_atom": 1.9, "centre_eV": -3.61, "lower_mark_eV": -5.4, "upper_mark_eV": -0.6}, "Tl 6p": {"electrons_per_atom": 0.9, "centre_eV": null, "lower_mark_eV": null, "upper_mark_eV": -0.9}, "P 3p": {"electrons_per_atom": 2.8, "centre_eV": null, "lower_mark_eV": null, "upper_mark_eV": -4.0}, "S 3p": {"electrons_per_atom": 4.7, "centre_eV": -2.01, "lower_mark_eV": -5.4, "upper_mark_eV": -0.4}}, "shares_within_0.3_eV_of_the_valence_band_top_percent": {"S 3p": 89, "Tl 6s": 6, "Ca 3d": 3, "Tl 6p": 1, "the rest": 2}, "shares_within_0.3_eV_of_the_conduction_band_bottom_percent": {"Tl 6p": 37, "S 3p": 24, "Ca 3d": 6, "P 3p": 3, "Tl 6s": 1, "the rest": 29}, "shares_of_the_highest_filled_state_percent": {"S 3p": 98, "Ca 3d": 1, "the rest": 1}, "shares_of_the_lowest_empty_state_percent": {"Tl 6p": 44, "S 3p": 22, "P 3p": 3, "Ca 3d": 2, "the rest": 29}}, "ground_state": {"method": "r²SCAN+rVV10", "program": "our DFT code", "energy_above_hull_meV_per_atom": 0, "magnetic_order": "none"}, "notes_on_the_results": {"notes": ["Part of Tl 6p lies far down, among the s bands, which pull its lower mark down to −13.3 eV, and can pull its centre too, which comes out at −4.27 eV, so neither is given as a value.", "Part of P 3p lies far down, among the s bands, which pull its lower mark down to −12.5 eV, and can pull its centre too, which comes out at −7.48 eV, so neither is given as a value."]}, "run_times": {"this_property": ["Our DFT code, r²SCAN+rVV10 single point with density of states, 2 runs (14 atoms, 48 k-points, 567-point k-mesh for the density of states): 18 to 39 s each on 16 vCPUs.", "Of these, the runs added for the analysis of the shells (methods run: r²SCAN+rVV10) used 10 vCPU-minutes.", "Of these, the runs added for the analysis of the band edges (methods run: r²SCAN+rVV10) used 4.8 vCPU-minutes.", "A calculation may also rest on runs that weren't added for it."]}}